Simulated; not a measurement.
{"formula": "La2Rh4GeAs3", "space_group": "P-4m2", "property": "magnetic ground state among collinear orders", "method": {"name": "r²SCAN", "program": "dft", "known_error": "On metals with no moment on V to Ni or in an f shell in our tests, it told rightly whether a magnet has a net moment or is an antiferromagnet in 4 of 7, gave moments to 7 of 18 that have no magnetic order, and made weak magnets' moments several times too large. Its competing phases and elements may have used any of our builds. Put on one zero, their energies agreed within 0.13 meV per atom in nine of ten, but about one magnetic run in fifty ended in another state."}, "notes": ["The moments are spins alone, and a site's is that within a sphere whose radius is about 0.4 of its atom's shortest bond.", "A label such as Rh1 counts that element's sites, in the structure's order.", "The polarisation is averaged over about 0.1 eV."], "caution": "Some of these results are doubtful; see the notes after them.", "values": {"magnetic_order": "ferromagnetic", "kind_of_order_is_decided_in_this_method": false, "net_moment_μB_per_formula_unit": 0.69, "magnetisation_T": 0.043, "site_moments_μB": {"Rh1": 0.32, "Rh2": 0.32}, "spin_polarisation_at_fermi_level_percent": 22, "list_of_orders": [{"order": "parallel spins", "energy_meV_per_magnetic_atom": 0}, {"order": "spins opposed in none of the Rh1–Rh2 pairs at 3.05 Å, none of the Rh2–Rh2 pairs at 4.31 Å and all of the Rh1–Rh1 pairs at 9.98 Å", "energy_meV_per_magnetic_atom": 1.9}, {"order": "spins opposed in all of the Rh2–Rh2 pairs at 4.31 Å (0.3 μB on only half of the Rh)", "energy_meV_per_magnetic_atom": 5.0}]}, "structure": {"cell": {"a": 4.313, "c": 9.981}, "sites": [["La", "2g", 0, 0.5, 0.2553], ["Rh", "1a", 0, 0, 0], ["Rh", "1b", 0.5, 0.5, 0], ["Rh", "2g", 0, 0.5, 0.6195], ["Ge", "1c", 0.5, 0.5, 0.5], ["As", "1d", 0, 0, 0.5], ["As", "2g", 0, 0.5, 0.8665]], "relaxed_in": "r²SCAN", "starting_structure": "a calculated one from the Alexandria database"}, "ground_state": {"method": "r²SCAN", "program": "dft", "energy_above_hull_meV_per_atom": 31}, "notes_on_the_results": {"notes": ["By their coarse meshes of k-points, the list's energies can be several meV off.", "The magnetic order is undecided, since the lowest states are too close to rank with confidence. One of them has opposed spins and no net moment, and the values are for another. DFT often gives a metal weak moments that the real one lacks, so this one's may not be real.", "This is the lowest state found from 11 collinear starts. The list's distances and energies, per magnetic atom, are from rougher runs with fewer k-points, on the structure relaxed from parallel spins. With the full k-points, and relaxed only where that promised a gain, the best other state lies 0.7 meV per magnetic atom higher. The list leaves out further states, from +5.8 up. The atoms that count as magnetic here are half of the Rh.", "The ground state leaves out spin–orbit coupling, which is strong on Rh, and can change or remove the moments, and with them the order and any gap."]}}